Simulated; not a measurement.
{"fragment": "CH3CH2C(O)CHCHCHCH", "formula": "C7H9O", "face": "Ru(0001)", "about": "Part of a network of reactions for the thermal atomic layer deposition of Ru on itself. The slab was cut from the crystal at rev-vdW-DF2's lattice (a = 2.711, c = 4.276 Å), and is 6.4 Å thick, with its lowest 50% of atoms held. In rev-vdW-DF2's tests of this slab with Cl, CO and an adatom, a finer k-mesh than the energies' moved an energy of adsorption by up to 0.01 eV (0.5%), a wider cell (where the site was the same) by 0.01 eV (0.6%), and more held layers by 0.07 eV (3.3%), where the percentages are of those energies' mean size.", "method": "Plane-wave PAW DFT. rev-vdW-DF2 made the structures and vibrations, from starts that learned potentials proposed, and r²SCAN+rVV10, optB88-vdW and RPBE are single points on those structures. optB88-vdW is close kin to rev-vdW-DF2, so their agreement shows little, and RPBE has no dispersion, so it binds large fragments too weakly. A star marks what is adsorbed. Each fragment is alone in its cell on a clean face, where a film that grows is crowded and rough. Energies are electronic, with no zero-point energy unless they say so. The slab is Ru64, with its lowest 32 atoms held, in a cell of 1.02 nm² by 25 Å, with a dipole correction. Its k-mesh is 2×2 shifted for structures and 3×3 shifted for energies, which are extrapolated from a Gaussian smearing of 0.2 eV. Each energy had a search for lower electronic states. rev-vdW-DF2's also tested for a magnet, and the other methods have spin only where it found one. Free molecules and solids were relaxed in rev-vdW-DF2 too, in cells and meshes of their own, and each method has one cutoff for them and the slab. Atoms count as bonded within 1.22 times the sum of their covalent radii plus 0.1 Å, and hollows of different stacking aren't told apart. Wavenumbers are with the slab held still, so by the reduced mass the stretch of a bond to one of its atoms is too low, by up to about half where that atom is much the lighter.", "search": "The learned potential PET-MAD relaxed 64 starts, which were made by docking it at random sites. It then tried 32 changes to the lowest. Another learned potential relaxed 96 more starts. DFT relaxed 5 of the proposed structures.", "known_errors": ["Against 9 binding energies of H, O and small molecules on Ru, Rh and Ir, derived from measurements, the mean absolute error was 0.33 eV (29% of the mean size) in rev-vdW-DF2, 0.49 (43%) in r²SCAN+rVV10, 0.33 (29%) in optB88-vdW and 0.29 (25%) in RPBE. In rev-vdW-DF2, all of them were too strong. RPBE's error is mostly that of NH₃ and two alkanes, which it binds too weakly or not at all. In rev-vdW-DF2, 7 differences between them of over 0.2 eV (0.61 on average) were 25% off, and 100% had the right sign. So rev-vdW-DF2 missed our pass mark (0.2 eV and 25%, with differences under 50% off and 85% right in sign). Trends between faces are barely tested. No measured case had a halogen, a precursor or a large ligand, or was on Mo or a compound.", "A random 75 early fragments were searched again, about three times as hard and from another seed. In rev-vdW-DF2 that found a state over 0.1 eV lower (3% of a mean formation energy) in 6 of them, by at most 0.8 eV. The larger ones among them had had about 50 to 65 starts on PET-MAD, where later ones have 112."], "first_starts_that_became_something_else_on_PET-MAD": {"CH3CH2C(O)CHCHCCH* + H*": 3, "cyclo[C(CH2CH3)CHCHCHCHO]*": 1}, "formation_energy_eV": {"reaction": "7 CH4(g) + H2O(g) → CH3CH2C(O)CHCHCHCH* + 10.5 H2(g)", "rev-vdW-DF2": 4.79, "r²SCAN+rVV10": 5.25, "optB88-vdW": 4.91, "RPBE": 7.9, "range": "3.11 eV, 54% of their mean size (0.46 eV without RPBE)", "signs": "agree"}, "in_rev-vdW-DF2": {"bonded": "C to 3 Ru; C to 1 Ru (×2); C to 2 Ru; H to 1 Ru (×2); O to 1 Ru", "bonds_to_the_slab_Å": {"C1–Ru(s)": [2.06, 2.23, 2.38], "C3–Ru(s)": [2.19], "C5–Ru(s)": [2.37, 2.44], "H6–Ru(s)": [1.96], "C7–Ru(s)": [2.22], "O10–Ru(s)": [2.07], "H13–Ru(s)": [1.98]}, "own_bonds_Å": {"C1–C3": 1.43, "C3–C5": 1.45, "C5–H6": 1.15, "C5–C7": 1.45, "C7–C9": 1.43, "C9–O10": 1.31, "C9–C11": 1.51, "C11–H13": 1.15, "C11–C14": 1.53}, "bader_charge_e": -0.93, "bader_charges_e": {"C1": -0.36, "C3": -0.09, "C5": -0.17, "C7": -0.12, "C9": 0.66, "O10": -1.08, "C11": 0.02, "C14": 0.04}, "work_function_eV": {"clean": 5.3, "with_it": 4.26}, "d_band_centre_of_the_bonded_atoms_when_clean_eV": -1.46, "largest_move_of_a_slab_atom_Å": 0.09, "wavenumbers_cm-1": "53 77 114 141 166 188 225 259 303 345 364 384 423 447 465 518 586 636 712 734 794 838 845 949 980 1007 1023 1049 1076 1124 1167 1179 1212 1244 1267 1331 1355 1360 1381 1414 1435 1445 2379 2440 2667 2950 2984 3015 3015 3029 3050", "poses_and_their_eV_above_it_on_the_structures_mesh": [["C to 3 Ru; C to 1 Ru (×2); C to 2 Ru; H to 1 Ru (×2); O to 1 Ru", 0.0], ["C to 3 Ru; C to 1 Ru (×2); C to 2 Ru; H to 1 Ru; O to 1 Ru", 0.0], ["C to 3 Ru; C to 1 Ru (×2); C to 2 Ru; H to 1 Ru; O to 1 Ru", 0.16], ["C to 3 Ru; H to 1 Ru (×2); C to 1 Ru (×3); O to 1 Ru", 0.18], ["C to 3 Ru; H to 1 Ru; C to 1 Ru (×4); O to 2 Ru", 0.24]], "structure_Å": "C1 0.00 0.00 1.62; H2 -0.83 0.60 2.10; C3 0.11 -1.31 2.18; H4 -0.65 -1.68 2.89; C5 1.24 -2.17 1.88; H6 2.26 -1.64 1.94; C7 1.24 -3.58 2.23; H8 0.36 -3.99 2.72; C9 2.44 -4.36 2.26; O10 3.63 -3.84 2.07; C11 2.39 -5.78 2.79; H12 1.38 -6.02 3.14; H13 2.60 -6.56 1.98; C14 3.47 -6.05 3.84; H15 3.34 -5.40 4.71; H16 4.47 -5.87 3.42; H17 3.41 -7.10 4.18; Ru(s) -1.57 0.80 0.02; Ru(s) -0.24 -1.56 0.04; Ru(s) 1.11 0.80 0.08; Ru(s) 2.53 -1.54 0.00; Ru(s) 1.12 -3.94 0.04; Ru(s) 3.87 -3.91 0.02; Ru(s) 2.48 -6.30 0.01"}, "run_times": ["a search for a fragment's poses with the learned potential PET-MAD (81 atoms): 257 s on 16 vCPUs (AMD EPYC).", "relaxations with a learned potential, and not DFT (81 atoms): 20 s on one shared H100.", "rev-vdW-DF2 relaxation of a slab, 6 runs (64 to 81 atoms): 29 to 172 s each on 16 vCPUs (AMD EPYC).", "rev-vdW-DF2 single point on a slab, with a search for lower electronic states, 3 runs (64 to 81 atoms): 18 to 319 s each on 16 vCPUs (AMD EPYC).", "r²SCAN+rVV10 single point on a slab, with a search for lower electronic states, 2 runs (64 to 81 atoms): 115 to 122 s each on 16 vCPUs (AMD EPYC).", "optB88-vdW single point on a slab, with a search for lower electronic states, 2 runs (64 to 81 atoms): 35 to 65 s each on 16 vCPUs (AMD EPYC).", "RPBE single point on a slab, with a search for lower electronic states, 2 runs (64 to 81 atoms): 31 to 47 s each on 16 vCPUs (AMD EPYC).", "rev-vdW-DF2 force constants of an adsorbate by finite differences in the DFT code, 3 runs (81 atoms): 390 to 501 s each on 16 vCPUs (AMD EPYC)."]}